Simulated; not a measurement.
{"material": "Hf₂Au on CdS(10-10)", "family": "metallic compounds on III–V and II–VI semiconductors", "design": {"semiconductor": "CdS", "face": "(10-10)", "contact": "Hf2Au"}, "name": "Hf₂Au on CdS(10-10)", "semiconductor": "CdS", "semiconductor_face": "(10-10)", "contact": "Hf2Au", "contact_structure": "relaxed from COD 1510176", "contact_space_group": "I4/mmm", "spin": "none, so any magnetic order is left out", "terminating_element": null, "segregated_element": null, "method": "Periodic cells of alternating semiconductor and contact, each with two interfaces and its own orientation of the contact, which takes the strain. The learned potential PET-MAD chose each cell's endings and arrangement. Our DFT code then relaxed all but the semiconductor's middle in r²SCAN (PAW, 480 eV). A barrier joins r²SCAN's Fermi level to the bulk's HSE06 band edges through the electrostatic potential in that middle, with spin–orbit coupling in the valence edge. It and the interface energy are means of the cell's two interfaces. The interface energy is against the bulk semiconductor and the strained contact, whose strain energy is the learned potential's, at the chemical potentials given, which are in the middle of any range that is left free, and against the pure element for any added atoms. That with no reservoir has each cell at the potentials that favour it least, of those that the two crystals allow. A relaxation has settled once its forces are under 0.12 eV/Å and the next step promises under 0.03 eV, or once they are under 0.35 eV/Å and two steps have gained under 0.03 eV.", "check_against_measurements": {"summary": "This method failed its comparison with measurements on such contacts. Against 47 published barriers of cleanly laid contacts on III–V crystals, nearly all pure metals and two on an antimony-covered face, it was 0.30 eV off (root mean square), and 0.19 eV too low on average. The difference between two contacts on one crystal was 0.22 eV off, which is worse than the 0.17 eV of predicting none, though the difference between two semiconductors under one metal did beat that. These compounds, the ordered alloys and interface energies are unchecked. So these values are this method's, and aren't known to be a real contact's.", "properties": {}}, "notes": ["every interface is clean and at 0 K; the search lets the outer 3 to 4 Å of each crystal mix, which for a reactive metal can take up most or all of the contact, as that may be only 11 Å thick", "the search is short and can miss the lowest arrangement, and the barriers have no image lowering or band bending", "the k-mesh is shifted to leave out the zone's centre, so states at a band's very edge aren't sampled; a negative barrier means that the Fermi level lies in the band, and its size is rough", "VASP supplied the band edges' small steps from the k-mesh to the true extrema, and the spin–orbit shift", "the comparison with measurements above has no II–VI crystal; in a separate one, electron barriers on ZnS, ZnTe and CdTe were nearly 0.4 eV too low"], "caution": "Some of these results are doubtful; see the notes after them.", "electron_barrier_eV": 0.3, "hole_barrier_eV": 1.86, "hse06_band_gap_eV": 2.16, "interface_energy_J_per_m2": -0.67, "interface_energy_with_no_reservoir_J_per_m2": 0.22, "values_are": "means over the cells", "cells_without_a_result": 0, "barrier_standard_error_eV": 0.15, "barrier_standard_error_is": "from the difference between a cell's two interfaces", "chemical_potentials_against_the_elements_eV": {"Cd": -0.81, "S": -0.81, "Hf": -0.35, "Au": -0.69}, "cells": [{"contact_face": "(001)", "contact_strains_percent": [5.0, 3.3], "area_angstrom2": 113.1, "formula": "Au20Cd56Hf60S63", "electron_barrier_eV": 0.3, "hole_barrier_eV": 1.86, "interface_energy_J_per_m2": -0.67, "rough_electron_barriers_at_the_semiconductors_upper_and_lower_faces_from_the_field_in_its_middle_eV": [0.45, 0.15], "k_mesh": [4, 2, 1], "largest_force_eV_per_angstrom": 0.087, "relaxation_settled": true, "thickest_mixed_layer_angstrom": 0.0, "contact_atoms": 80, "contact_atoms_over_3.6_angstrom_from_the_semiconductors": 46, "structure_from_the_learned_potential": {"lattice_angstrom": [[0.0, 6.778, 0.0], [-16.681, 0.0, 0.0], [2.78, 1.175, 40.605]], "species": ["Hf", "Hf", "Hf", "Hf", "Hf", "Hf", "Hf", "Hf", "Hf", "Hf", "Hf", "Hf", "Hf", "Hf", "Hf", "Hf", "Hf", "Hf", "Hf", "Hf", "S", "S", "S", "S", "S", "S", "S", "S", "S", "Cd", "Cd", "Cd", "Cd", "Cd", "S", "S", "S", "Cd", "Cd", "Cd", "S", "Cd", "S", "Cd", "S", "Cd", "S", "Cd", "S", "Cd", "S", "Cd", "S", "Cd", "S", "Cd", "S", "Cd", "S", "Cd", "S", "Cd", "S", "Cd", "S", "Cd", "S", "Cd", "S", "Cd", "S", "Cd", "S", "Cd", "S", "Cd", "S", "Cd", "S", "Cd", "S", "Cd", "S", "Cd", "S", "Cd", "S", "Cd", "S", "Cd", "S", "Cd", "S", "Cd", "S", "Cd", "S", "Cd", "S", "Cd", "S", "Cd", "S", "Cd", "S", "S", "S", "S", "Cd", "Cd", "Cd", "Cd", "S", "Cd", "Cd", "Cd", "S", "S", "S", "Cd", "S", "S", "S", "Cd", "Cd", "S", "S", "Cd", "Cd", "Cd", "Cd", "Cd", "Cd", "S", "S", "S", "S", "S", "S", "Hf", "Hf", "Hf", "Hf", "Hf", "Hf", "Hf", "Hf", "Hf", "Hf", "Hf", "Hf", "Hf", "Hf", "Hf", "Hf", "Hf", "Hf", "Hf", "Hf", "Au", "Au", "Au", "Au", "Au", "Au", "Au", "Au", "Au", "Au", "Hf", "Hf", "Hf", "Hf", "Hf", "Hf", "Hf", "Hf", "Hf", "Hf", "Hf", "Hf", "Hf", "Hf", "Hf", "Hf", "Hf", "Hf", "Hf", "Hf", "Au", "Au", "Au", "Au", "Au", "Au", "Au", "Au", "Au", "Au"], "cartesian_positions_angstrom": [[-6.256, 6.381, -14.7], [-6.255, 2.826, -14.681], [-9.597, 6.384, -14.521], [-9.594, 2.826, -14.478], [-2.905, 6.38, -14.538], [-2.91, 2.826, -14.499], [-12.909, 2.818, -14.394], [-12.907, 6.388, -14.429], [-16.276, 6.387, -14.438], [-16.281, 2.817, -14.403], [-7.767, 4.628, -12.815], [-4.737, 4.624, -12.825], [-14.596, 4.619, -12.588], [-11.178, 4.618, -12.603], [-1.329, 4.616, -12.614], [-4.732, 1.18, -12.586], [-7.766, 1.185, -12.566], [-14.594, 1.196, -12.376], [-11.161, 1.195, -12.382], [-1.344, 1.193, -12.395], [-9.4, 2.975, -11.726], [-3.104, 2.97, -11.738], [-9.412, 6.232, -11.657], [-3.091, 6.229, -11.667], [-12.871, 2.973, -11.594], [-16.321, 2.971, -11.599], [-12.876, 6.247, -11.55], [-16.314, 6.246, -11.556], [-6.245, 1.175, -10.471], [-6.251, 3.938, -10.282], [-14.598, 2.172, -9.434], [-1.797, 2.16, -9.444], [-10.713, 2.162, -9.438], [-6.251, 0.109, -8.004], [-14.597, 4.211, -7.877], [-10.449, 4.21, -7.886], [-2.063, 4.21, -7.89], [-2.056, 6.734, -7.866], [-14.597, 6.733, -7.869], [-10.452, 6.733, -7.868], [-6.253, 4.32, -7.801], [-8.353, 3.409, -6.626], [-8.322, 0.833, -6.683], [-4.156, 3.409, -6.625], [-4.186, 0.834, -6.679], [-16.674, 3.4, -6.584], [-16.667, 0.813, -6.586], [-12.521, 3.398, -6.584], [-12.526, 0.812, -6.588], [-4.17, 0.003, -4.214], [-4.17, 4.226, -4.214], [-16.681, 0.003, -4.214], [-16.681, 4.226, -4.214], [-12.511, 0.003, -4.214], [-12.511, 4.226, -4.214], [-8.341, 0.003, -4.214], [-8.341, 4.226, -4.214], [-6.256, 3.392, -3.01], [-6.256, 0.837, -3.01], [-2.085, 3.392, -3.01], [-2.085, 0.837, -3.01], [-14.596, 3.392, -3.01], [-14.596, 0.837, -3.01], [-10.426, 3.392, -3.01], [-10.426, 0.837, -3.01], [-2.085, 0.003, -0.602], [-2.085, 4.226, -0.602], [-14.596, 0.003, -0.602], [-14.596, 4.226, -0.602], [-10.426, 0.003, -0.602], [-10.426, 4.226, -0.602], [-6.256, 0.003, -0.602], [-6.256, 4.226, -0.602], [-4.17, 3.392, 0.602], [-4.17, 0.837, 0.602], [-16.681, 3.392, 0.602], [-16.681, 0.837, 0.602], [-12.511, 3.392, 0.602], [-12.511, 0.837, 0.602], [-8.341, 3.392, 0.602], [-8.341, 0.837, 0.602], [-16.681, 0.003, 3.01], [-16.681, 4.226, 3.01], [-12.511, 0.003, 3.01], [-12.511, 4.226, 3.01], [-8.341, 0.003, 3.01], [-8.341, 4.226, 3.01], [-4.17, 0.003, 3.01], [-4.17, 4.226, 3.01], [-2.085, 3.392, 4.214], [-2.085, 0.837, 4.214], [-14.596, 3.392, 4.214], [-14.596, 0.837, 4.214], [-10.426, 3.392, 4.214], [-10.426, 0.837, 4.214], [-6.256, 3.392, 4.214], [-6.256, 0.837, 4.214], [-14.594, -0.023, 6.578], [-14.595, 4.21, 6.636], [-10.342, -0.036, 6.595], [-10.37, 4.183, 6.655], [-6.329, -0.02, 6.602], [-6.291, 4.199, 6.64], [-2.113, -0.021, 6.588], [-2.082, 4.21, 6.636], [-16.684, 0.847, 7.707], [-12.475, 0.835, 7.705], [-4.215, 0.837, 7.728], [-12.496, 3.392, 7.778], [-4.181, 3.389, 7.801], [-0.0, 3.392, 7.851], [-8.308, 3.318, 7.899], [-8.346, 0.753, 7.965], [-12.563, -0.004, 10.025], [-0.013, 0.015, 10.061], [-4.219, 0.011, 10.077], [-4.203, 4.194, 10.228], [-16.655, 4.214, 10.275], [-12.524, 4.168, 10.252], [-8.295, 6.627, 10.377], [-8.306, 4.059, 10.388], [-2.105, 0.861, 11.229], [-14.603, 0.866, 11.282], [-10.464, 3.083, 11.194], [-2.105, 3.426, 11.483], [-10.509, 0.589, 11.495], [-6.213, 0.757, 11.548], [-14.584, 3.459, 11.688], [-6.188, 3.432, 11.778], [-12.003, 5.806, 13.058], [-5.003, 5.799, 13.116], [-15.243, 5.939, 13.147], [-1.789, 5.937, 13.166], [-8.469, 2.456, 14.227], [-8.471, 5.867, 14.252], [-11.894, 2.428, 14.279], [-5.023, 2.392, 14.398], [-1.779, 2.41, 14.444], [-15.202, 2.416, 14.432], [-6.747, 4.17, 15.067], [-10.181, 4.177, 15.103], [-13.531, 4.265, 15.102], [-10.175, 0.756, 15.191], [-6.775, 0.755, 15.229], [-3.423, 4.258, 15.196], [-0.149, 4.275, 15.188], [-13.516, 0.732, 15.34], [-3.436, 0.705, 15.408], [-0.138, 0.719, 15.419], [-8.475, 2.531, 17.021], [-8.482, 5.799, 17.084], [-11.819, 2.538, 17.056], [-5.15, 2.528, 17.127], [-15.132, 2.557, 17.145], [-11.802, 5.799, 17.157], [-1.791, 2.544, 17.183], [-5.177, 5.79, 17.207], [-15.127, 5.793, 17.253], [-1.796, 5.792, 17.298], [-6.87, 0.848, 18.757], [-3.512, 0.85, 18.813], [-0.103, 0.868, 18.856], [-13.425, 0.867, 18.764], [-10.123, 0.856, 18.672], [-6.877, 4.048, 19.037], [-3.511, 4.034, 19.061], [-0.111, 4.034, 19.108], [-13.402, 4.031, 19.05], [-10.138, 4.042, 18.963], [-5.19, 2.373, 20.732], [-1.809, 2.375, 20.744], [-15.074, 2.374, 20.732], [-11.766, 2.362, 20.732], [-8.533, 2.367, 20.719], [-5.171, 5.863, 20.617], [-1.809, 5.858, 20.638], [-15.086, 5.865, 20.596], [-11.78, 5.884, 20.595], [-8.527, 5.881, 20.581], [-6.876, 0.654, 22.61], [-3.491, 0.685, 22.624], [-0.076, 0.66, 22.591], [-13.44, 0.652, 22.657], [-10.157, 0.65, 22.68], [-6.882, 4.185, 22.504], [-3.492, 4.153, 22.543], [-0.072, 4.178, 22.5], [-13.43, 4.189, 22.552], [-10.159, 4.193, 22.573], [-8.507, 5.729, 24.573], [-5.256, 5.736, 24.413], [-1.701, 5.742, 24.393], [-15.107, 5.73, 24.54], [-11.813, 5.732, 24.638], [-8.501, 2.485, 24.22], [-5.286, 2.474, 24.151], [-1.68, 2.468, 24.146], [-15.109, 2.483, 24.189], [-11.808, 2.481, 24.276]]}, "structure_relaxed_in_r2scan": {"lattice_angstrom": [[0.0, 6.778, 0.0], [-16.681, 0.0, 0.0], [2.788, 1.088, 40.742]], "species": ["Hf", "Hf", "Hf", "Hf", "Hf", "Hf", "Hf", "Hf", "Hf", "Hf", "Hf", "Hf", "Hf", "Hf", "Hf", "Hf", "Hf", "Hf", "Hf", "Hf", "S", "S", "S", "S", "S", "S", "S", "S", "S", "Cd", "Cd", "Cd", "Cd", "Cd", "S", "S", "S", "Cd", "Cd", "Cd", "S", "Cd", "S", "Cd", "S", "Cd", "S", "Cd", "S", "Cd", "S", "Cd", "S", "Cd", "S", "Cd", "S", "Cd", "S", "Cd", "S", "Cd", "S", "Cd", "S", "Cd", "S", "Cd", "S", "Cd", "S", "Cd", "S", "Cd", "S", "Cd", "S", "Cd", "S", "Cd", "S", "Cd", "S", "Cd", "S", "Cd", "S", "Cd", "S", "Cd", "S", "Cd", "S", "Cd", "S", "Cd", "S", "Cd", "S", "Cd", "S", "Cd", "S", "Cd", "S", "S", "S", "S", "Cd", "Cd", "Cd", "Cd", "S", "Cd", "Cd", "Cd", "S", "S", "S", "Cd", "S", "S", "S", "Cd", "Cd", "S", "S", "Cd", "Cd", "Cd", "Cd", "Cd", "Cd", "S", "S", "S", "S", "S", "S", "Hf", "Hf", "Hf", "Hf", "Hf", "Hf", "Hf", "Hf", "Hf", "Hf", "Hf", "Hf", "Hf", "Hf", "Hf", "Hf", "Hf", "Hf", "Hf", "Hf", "Au", "Au", "Au", "Au", "Au", "Au", "Au", "Au", "Au", "Au", "Hf", "Hf", "Hf", "Hf", "Hf", "Hf", "Hf", "Hf", "Hf", "Hf", "Hf", "Hf", "Hf", "Hf", "Hf", "Hf", "Hf", "Hf", "Hf", "Hf", "Au", "Au", "Au", "Au", "Au", "Au", "Au", "Au", "Au", "Au"], "cartesian_positions_angstrom": [[-6.258, 6.37, -14.773], [-6.256, 2.801, -14.743], [-9.583, 6.392, -14.573], [-9.58, 2.788, -14.542], [-2.924, 6.388, -14.585], [-2.927, 2.79, -14.557], [-12.904, 2.793, -14.47], [-12.908, 6.388, -14.493], [-16.278, 6.386, -14.498], [-16.279, 2.793, -14.479], [-7.743, 4.61, -12.842], [-4.762, 4.61, -12.851], [-14.595, 4.604, -12.626], [-11.172, 4.604, -12.641], [-1.334, 4.604, -12.653], [-4.764, 1.169, -12.568], [-7.739, 1.168, -12.558], [-14.595, 1.18, -12.377], [-11.154, 1.179, -12.378], [-1.355, 1.18, -12.392], [-9.397, 2.963, -11.756], [-3.109, 2.964, -11.766], [-9.411, 6.215, -11.724], [-3.095, 6.215, -11.734], [-12.872, 2.957, -11.624], [-16.32, 2.956, -11.628], [-12.877, 6.226, -11.617], [-16.315, 6.227, -11.623], [-6.246, 1.183, -10.411], [-6.248, 3.937, -10.294], [-14.601, 2.167, -9.423], [-1.758, 2.172, -9.446], [-10.758, 2.175, -9.44], [-6.254, 0.117, -7.979], [-14.597, 4.213, -7.874], [-10.453, 4.221, -7.891], [-2.059, 4.221, -7.895], [-2.048, 6.742, -7.873], [-14.597, 6.726, -7.866], [-10.463, 6.742, -7.871], [-6.255, 4.325, -7.787], [-8.357, 3.411, -6.629], [-8.336, 0.844, -6.666], [-4.153, 3.412, -6.63], [-4.174, 0.844, -6.665], [-16.678, 3.401, -6.585], [-16.661, 0.826, -6.574], [-12.518, 3.4, -6.584], [-12.533, 0.826, -6.574], [-4.17, 0.003, -4.214], [-4.17, 4.226, -4.214], [-16.681, 0.003, -4.214], [-16.681, 4.226, -4.214], [-12.511, 0.003, -4.214], [-12.511, 4.226, -4.214], [-8.341, 0.003, -4.214], [-8.341, 4.226, -4.214], [-6.256, 3.392, -3.01], [-6.256, 0.837, -3.01], [-2.085, 3.392, -3.01], [-2.085, 0.837, -3.01], [-14.596, 3.392, -3.01], [-14.596, 0.837, -3.01], [-10.426, 3.392, -3.01], [-10.426, 0.837, -3.01], [-2.085, 0.003, -0.602], [-2.085, 4.226, -0.602], [-14.596, 0.003, -0.602], [-14.596, 4.226, -0.602], [-10.426, 0.003, -0.602], [-10.426, 4.226, -0.602], [-6.256, 0.003, -0.602], [-6.256, 4.226, -0.602], [-4.17, 3.392, 0.602], [-4.17, 0.837, 0.602], [-16.681, 3.392, 0.602], [-16.681, 0.837, 0.602], [-12.511, 3.392, 0.602], [-12.511, 0.837, 0.602], [-8.341, 3.392, 0.602], [-8.341, 0.837, 0.602], [-16.681, 0.003, 3.01], [-16.681, 4.226, 3.01], [-12.511, 0.003, 3.01], [-12.511, 4.226, 3.01], [-8.341, 0.003, 3.01], [-8.341, 4.226, 3.01], [-4.17, 0.003, 3.01], [-4.17, 4.226, 3.01], [-2.085, 3.392, 4.214], [-2.085, 0.837, 4.214], [-14.596, 3.392, 4.214], [-14.596, 0.837, 4.214], [-10.426, 3.392, 4.214], [-10.426, 0.837, 4.214], [-6.256, 3.392, 4.214], [-6.256, 0.837, 4.214], [-14.573, -0.002, 6.597], [-14.602, 4.24, 6.604], [-10.343, -0.006, 6.624], [-10.366, 4.222, 6.614], [-6.351, -0.001, 6.624], [-6.322, 4.225, 6.616], [-2.119, -0.004, 6.601], [-2.091, 4.236, 6.615], [-16.684, 0.894, 7.68], [-12.475, 0.876, 7.714], [-4.221, 0.877, 7.714], [-12.487, 3.423, 7.752], [-4.208, 3.427, 7.77], [0.0, 3.438, 7.834], [-8.343, 3.357, 7.931], [-8.349, 0.8, 7.983], [-12.508, 0.106, 10.094], [0.001, 0.141, 10.067], [-4.243, 0.111, 10.098], [-4.242, 4.29, 10.156], [-16.667, 4.322, 10.23], [-12.486, 4.29, 10.126], [-8.375, 6.732, 10.459], [-8.366, 4.173, 10.338], [-2.108, 0.962, 11.242], [-14.604, 0.974, 11.302], [-10.468, 3.519, 11.697], [-2.145, 3.533, 11.382], [-10.527, 0.824, 11.611], [-6.225, 0.842, 11.591], [-14.514, 3.574, 11.52], [-6.274, 3.545, 11.727], [-11.824, 5.716, 13.003], [-5.023, 5.785, 13.074], [-15.218, 5.968, 13.118], [-1.747, 5.981, 13.129], [-8.45, 2.434, 14.22], [-8.445, 5.873, 14.253], [-11.929, 2.365, 14.369], [-5.002, 2.363, 14.432], [-1.768, 2.378, 14.47], [-15.189, 2.385, 14.461], [-6.725, 4.16, 15.003], [-10.191, 4.151, 14.958], [-13.523, 4.263, 15.064], [-10.178, 0.732, 15.13], [-6.751, 0.736, 15.191], [-3.411, 4.272, 15.112], [-0.137, 4.298, 15.116], [-13.512, 0.68, 15.347], [-3.422, 0.674, 15.399], [-0.128, 0.696, 15.425], [-8.474, 2.535, 17.04], [-8.477, 5.768, 17.062], [-11.801, 2.528, 17.094], [-5.132, 2.526, 17.147], [-15.14, 2.569, 17.181], [-11.77, 5.751, 17.162], [-1.782, 2.568, 17.204], [-5.172, 5.747, 17.205], [-15.124, 5.753, 17.268], [-1.786, 5.75, 17.294], [-6.872, 0.82, 18.702], [-3.489, 0.802, 18.78], [-0.106, 0.835, 18.806], [-13.415, 0.813, 18.72], [-10.11, 0.826, 18.676], [-6.855, 3.984, 19.078], [-3.476, 3.968, 19.153], [-0.105, 3.965, 19.19], [-13.416, 3.963, 19.11], [-10.134, 3.978, 19.048], [-5.187, 2.306, 20.726], [-1.792, 2.304, 20.762], [-15.075, 2.305, 20.756], [-11.774, 2.299, 20.756], [-8.511, 2.305, 20.725], [-5.164, 5.828, 20.596], [-1.794, 5.832, 20.63], [-15.086, 5.838, 20.618], [-11.789, 5.84, 20.614], [-8.51, 5.843, 20.556], [-6.852, 0.588, 22.703], [-3.49, 0.622, 22.702], [-0.086, 0.597, 22.71], [-13.435, 0.6, 22.772], [-10.142, 0.591, 22.764], [-6.862, 4.145, 22.567], [-3.491, 4.119, 22.578], [-0.075, 4.138, 22.577], [-13.427, 4.139, 22.634], [-10.146, 4.144, 22.626], [-8.489, 5.646, 24.677], [-5.247, 5.632, 24.526], [-1.7, 5.634, 24.502], [-15.115, 5.642, 24.651], [-11.803, 5.643, 24.72], [-8.488, 2.443, 24.247], [-5.263, 2.436, 24.162], [-1.7, 2.431, 24.154], [-15.117, 2.44, 24.232], [-11.778, 2.447, 24.307]]}}], "notes_on_the_results": {"notes": ["in cell 1 the two interfaces together are rich in the semiconductor's anions, as the search could choose among a face's endings and add atoms; a real contact with fewer to draw on could have another barrier", "at electron barriers under 0.18 eV the Fermi level is inside r²SCAN's own conduction band, whose electrons may hold the barrier up", "a negative interface energy may mean that the two crystals gain by reacting, or may come from where a free chemical potential was put in its range. The barrier is that of the arrangements found, and another search could give a different one", "the search could add or remove atoms at the chemical potentials given, as if from a reservoir, and the interface energy includes what that gained; had the two crystals been their only source, with pure elements left over, the same cells would give 0.22 J/m², or less if those elements reacted in turn", "the calculated gap is 0.2 to 0.4 eV narrower than the measured one"]}, "run_times": ["structure search with the learned potential PET-MAD, 3 runs (136 to 199 atoms): 846 to 1,336 s each on 16 vCPUs (AMD EPYC).", "r²SCAN relaxation in our DFT code (199 atoms): 434 s on 60 vCPUs (AMD EPYC).", "r²SCAN single point in our DFT code (199 atoms): 891 s on 60 vCPUs (AMD EPYC)."]}